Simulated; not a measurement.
{"film": "amorphous In–Zn oxide (In:Zn = 5:1)", "defect": "one added H", "method": "Plane-wave PAW DFT in VASP 6.6.1, with the potentials In_d, Ga_d_GW, Zn, O and H, at 450 eV, in a periodic amorphous cell of about 72 metal atoms, made self-consistent at the one k-point (¼, ¼, ¼). Each run begins with a rough one in PBEsol, which in a charged cell gives a BRMIX warning, as it starts from neutral atoms. Every run is a single point at a structure that r²SCAN relaxed in our DFT code, in a cell that a learned potential had quenched. A defect's structure is a minimum from a search about one site. It needn't be the lowest there, nor its charge the stable one. The cell has one defect for about 100 O, and a uniform background cancels any charge. Its O are matched to the perfect film's by the least movement, which also names any vacant site, and a distance from the defect is from the nearest of that site and its H. r²SCAN and LAK are meta-GGAs, and HSE06 is a screened hybrid. A shift is a core electron's binding energy, as XPS sees it, less its element's mean in the perfect cell. An initial-state shift has no hole, and is that of the depth of r²SCAN's 1s level, for the metals too. A shift with the hole comes from the cost in total energy of taking an electron from one atom's O 1s, In 3d, Ga 2p or Zn 2p shell and out of the cell, while the valence electrons relax, without spin, and the atoms and the other core electrons are held. That cost less the 1s level's depth is set against its mean over eight O, or two atoms of that metal, drawn at random from the perfect cell, and the difference is added to the initial-state shift. A defect's cell is aligned with the perfect one on the levels of the half of the atoms that lie furthest from the defect. The atoms described are any hydroxyl's O, the nearest metal to any H on metal and, where electrons are trapped, the nearby metal or pair of metals whose spheres gain most s electrons in r²SCAN. Beside an H, those must also match the metals that hold the electrons in our DFT code. If that leaves no O or no metal, the most changed one is added, which is that within 4 Å whose 1s level the defect moves most, up or down. In, Ga and Zn count as bonded to O within 2.65, 2.35 and 2.5 Å, and to H within 2.45, 2.2 and 2.25, and H to O within 1.3.", "film's_making": "The film is modelled by 7 cubic, periodic and stoichiometric cells of 174 atoms, with no surface and no hydrogen of their own. A learned potential cooled each from a melt, at 30 K/ps from 1,900 to 700 K, at no pressure. Most compositions were cooled more slowly, but those like this one then tend to crystallise. 1 more of this film's cells was dropped for beginning to crystallise. r²SCAN relaxed the cells to zero pressure, though a cube keeps a shear stress of about 1 GPa, and aged them: it put a vacancy (neutral, and +2) or a proton at each O, or a hydride beside each metal atom, relaxed, undid that and relaxed again, and kept any form that was over 0.04 eV lower with no O–O or metal–metal bond. A wider search can still find lower ones. A sputtered or ALD film isn't made so, and its structure may differ.", "known_errors": "An initial-state shift can have the wrong sign beside a defect: in our first 450 or so defects, r²SCAN's hole added 0.4 to 1.0 eV at a hydroxyl, and took 0.3 to 1.0 eV from a metal with trapped electrons, 0.2 ± 0.1 from a hydride's metal and 0.1 ± 0.2 from an O beside a vacancy. Beside a charged defect that was alone, with no free carriers, the shifts would be roughly 0.2 eV higher for each positive charge and lower for each negative one, which can be 100% of them, and that isn't added. The few drawn atoms leave the zero of the shifts with a hole unsure by about 0.04 eV, or 8% of a shift of 0.5 eV. In five defects' cells, a cutoff of 600 eV or four k-points moved r²SCAN's shifts by at most 0.01 eV, or 2% of their mean size. Between gases, such shifts were within about 5% of those of PySCF with all electrons, though each metal had only two or three gases. No larger cell was tried, and no second code has repeated a film.", "lab_check": "Against hydroxyls' measured O 1s shifts in eight crystalline hydroxides and oxyhydroxides, r²SCAN's were 14% (0.16 eV) off on average, mostly too small, which passes our bar of 25%. LAK's and HSE06's were 12% off. In amorphous InGaZnO₄, ZnGa₂O₄ and ZnAl₂O₄, seven separations of O 1s from a metal's line, less the same in that metal's own oxide, were 92% (0.23 eV) off in r²SCAN, which misses that bar, though the sources themselves scatter by 0.1 to 0.3 eV. The shifts of metal–metal bonds in GaSe and InSe had the right sign and were 33% too small, but are too few for a test. No shift at a vacancy or a hydride was checked.", "series": "XPS shifts: added H atoms in amorphous In–Zn oxide (In:Zn = 5:1)", "cell": {"name": "cell 1, site 151", "atoms_with_no_defect": "In60 Zn12 O102", "side_Å": 13.3, "film's_density_g/cm³": 6.63}, "charge": "−1", "hydrogen_is": "a hydroxyl", "atoms_within_4_Å_of_the_defect_or_described_below,_by_their_numbers_in_this_cell,_xyz_in_Å": "H 174: 0.00 0.00 0.00; O 88: -0.09 0.68 -0.72; O 116: 0.46 -0.24 1.69; Zn 69: 0.28 1.67 1.26; O 98: 1.04 -1.91 -1.01; In 59: -2.17 0.21 -1.20; In 13: 1.85 -1.54 0.80; In 43: 1.59 -0.17 -1.99; O 151: -2.75 -0.39 0.94; O 170: -1.91 -1.89 -1.54; In 57: -1.40 -0.43 2.82; O 109: -1.43 1.72 2.27; O 84: 1.27 3.09 0.54; O 134: 3.29 0.25 -0.77; Zn 68: -2.44 -2.38 0.51; In 16: 0.21 3.32 -1.59; O 125: -2.98 2.12 -0.73; O 81: 0.47 -0.25 -3.70; In 5: -0.37 -3.36 -1.65; O 162: -1.94 0.71 -3.21", "about_this_form": ["A wider search in r²SCAN has since found a lower form at this site and charge.", "In r²SCAN this form's highest filled level lies over the conduction edge or within 0.3 eV of it, so in a larger cell the band may take its electrons.", "Its H is bonded as at charge +1, and metals nearby trap the two further electrons. Except in Ga-rich films with no In, such forms nearly always lie over their site's form at +1 in HSE06, even with the Fermi level at the conduction edge."], "atoms": [{"line": "O 1s of atom 88", "is": "a hydroxyl's O", "neighbours_(and_how_many_O_each_metal_has)": "In at 2.19 Å (6 O), Zn at 2.24 Å (4 O), In at 2.27 Å (6 O); H at 0.991 Å", "from_the_defect_Å": 0.99, "in_the_perfect_film": "Zn at 2.04 Å (4 O), In at 2.21 Å (6 O), In at 2.21 Å (6 O), In at 2.24 Å (6 O)", "moved_from_there_Å": 0.56, "initial-state_shift_in_r²SCAN_eV": 0.94, "of_which_the_change_from_the_perfect_film_eV": 0.59, "shift_with_the_hole_eV": {"r²SCAN": 1.52, "LAK": 1.65, "HSE06": 1.49}}, {"line": "In 3d of atom 16", "is": "a metal with a share of the trapped electrons", "neighbours": "O at 2.13, 2.23 and 2.39 Å; nearest metal In at 2.99 Å", "from_the_defect_Å": 3.69, "in_the_perfect_film": "O at 2.14, 2.19, 2.21, 2.23, 2.29 and 2.29 Å; nearest metal Zn at 3.16 Å", "moved_from_there_Å": 0.97, "s_electrons_gained_in_r²SCAN": 0.26, "initial-state_shift_in_r²SCAN_eV": 0.75, "of_which_the_change_from_the_perfect_film_eV": 0.03, "shift_with_the_hole_eV": {"r²SCAN": -0.12, "LAK": -0.12, "HSE06": -0.19}}], "other_atoms_within_4_Å": {"columns": "the atom (and its neighbours), its distance from the defect in Å, its initial-state shift in r²SCAN, and the change in that from the perfect film, in eV", "rows": ["O 116 (In2Zn) 1.77 0.07 0.15", "Zn 69 (4 O) 2.11 0.66 0.48", "O 98 (In3) 2.40 -0.17 -0.11", "In 59 (6 O) 2.49 -0.31 -0.20", "In 13 (4 O) 2.54 0.24 0.09", "In 43 (6 O) 2.55 -0.08 0.05", "O 151 (In4Zn) 2.93 -0.03 0.01", "O 170 (In2Zn2) 3.10 -0.11 0.01", "In 57 (6 O) 3.18 -0.04 0.13", "O 109 (In3Zn) 3.19 0.51 0.14", "O 84 (In2Zn2) 3.38 0.36 -0.15", "O 134 (In3) 3.39 0.42 0.07", "Zn 68 (5 O) 3.44 -0.01 0.06", "O 125 (In4) 3.73 0.22 -0.11", "O 81 (In3Zn) 3.74 -0.41 -0.05", "In 5 (6 O) 3.76 -0.44 -0.03", "O 162 (In3Zn) 3.82 -0.82 0.04"]}, "initial-state_shifts_in_r²SCAN_of_the_cell's_101_O_other_than_a_hydroxyl's": {"mean_change_from_the_perfect_film_of_the_10_within_4_Å_eV": 0.0, "greatest_eV": {"here": 0.68, "at_the_same_sites_in_the_perfect_film": 0.69}, "number_over_+0.8_eV": {"here": 0, "at_the_same_sites_in_the_perfect_film": 0}}, "rough_addition_to_the_shifts_beside_the_defect_if_it_were_alone,_with_no_background_or_free_carriers,_as_a_point_charge_in_the_film's_calculated_static_permittivity_eV": -0.17, "mean_seconds_for_one_hole_on_16_vCPUs,_with_the_last_two_starting_from_r²SCAN's_orbitals": {"the start in PBEsol": 253, "r²SCAN": 448, "LAK": 673, "HSE06": 2766}, "run_times": ["r²SCAN ground state, with core levels and field gradients, in VASP, 2 runs (174 to 175 atoms): 740 to 861 s each on 16 vCPUs (AMD EPYC, Intel Xeon).", "single points with a core hole in r²SCAN, then LAK, then HSE06, in VASP, 2 runs (175 atoms): 3,124 to 5,158 s each on 16 vCPUs (AMD EPYC, Intel Xeon).", "LAK ground state, with core levels and field gradients, in VASP (175 atoms): 920 s on 16 vCPUs (AMD EPYC).", "HSE06 ground state, with core levels and field gradients, in VASP (175 atoms): 3,106 s on 16 vCPUs (AMD EPYC)."]}